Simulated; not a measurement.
{"formula": "PtSbSe", "space_group": "P2_13", "property": "surface energy and work function", "of": {"face": "(1 1 1)", "terminations": ["Sb, with 4 Pt at 0.48 Å beneath it as cut", "3 Se, with 3 Sb at 0.89 Å beneath it as cut"]}, "method": {"name": "r²SCAN on a slab", "program": "dft", "known_error": "In our r²SCAN tests, work functions were 0.2 eV too low on average and up to 0.7 (37 faces of 16 crystals), and five elements' mean surface energies within 21% of measurement; compounds' are untested."}, "notes": ["The surface stress is rough: in our test on one face of a metal, it went from 0.8 to 1.9 N/m with the mesh and the thickness.", "The cut breaks 8.5 Pt–Se (2.66 Å), 4.2 Pt–Sb (2.65 Å) and 1.4 Sb–Se (2.68 Å) bonds per nm², for the two new faces together.", "The slab's two sides differ, so its energy and stress are their means, and any pair of numbers is in the order of the terminations.", "The slab is bare and stoichiometric. A learned potential (PET-OMat) chose its cut and starting positions, from which r²SCAN relaxed it, with its middle held. A reconstruction may have been missed, and no other thickness was tried.", "The values leave out spin–orbit coupling."], "structure": {"cell": {"a": 6.39}, "sites": [["Pt", "4a", 0.0002, 0.0002, 0.0002], ["Sb", "4a", 0.6234, 0.6234, 0.6234], ["Se", "4a", 0.3815, 0.3815, 0.3815]], "relaxed_in": "r²SCAN", "starting_structure": "a calculated one from the Materials Project", "slab": {"atoms": 36, "thickness_A": 11.1, "surface_cell": {"a": 9.04, "b": 9.04, "gamma": 60.0}}}, "values": {"mean_surface_energy_J_per_m2": 0.8, "work_function_eV": [4.74, 5.41], "mean_tensile_surface_stress_averaged_over_directions_N_per_m": 1.4, "outer_atoms_move_out_from_slab_middle_A": [{"Sb": 0.04}, {"Se": -0.17}]}, "ground_state": {"method": "r²SCAN", "program": "dft", "energy_above_hull_meV_per_atom": 22, "magnetic_order": "none"}, "notes_on_the_results": {"notes": ["Another cut of this face gives 0.76 J/m², as the mean of its two sides."]}, "run_times": {"this_property": ["The learned potential PET-OMat, first guess at the structure, which DFT may not use (12 atoms): 8 s on 4 vCPUs (AMD EPYC).", "The learned potential PET-OMat, screening and relaxations of candidate slabs, 3 runs (at most 112 atoms): from 74 s (1 face) to 2.8 min (8 faces) on 16 vCPUs (AMD EPYC), summing to 5.5 min.", "r²SCAN relaxation in a fixed cell, 5 runs (cell with vacuum): from 39 s (36 atoms, 16 k-points, 6 steps) to 5.9 min (72 atoms, 12 k-points, 7 steps) on 16 vCPUs (AMD EPYC), summing to 10 min.", "r²SCAN single point, 8 runs: from 23 s (12 atoms, 891 k-points) to 3.8 min (72 atoms, 24 k-points, cell with vacuum) on 16 vCPUs (AMD EPYC), summing to 11 min.", "r²SCAN single point (12 atoms, 648 k-points): 71 s on 4 vCPUs (AMD EPYC).", "Together these used 7.1 vCPU-hours.", "These runs were for 5 cuts of its faces together."]}}